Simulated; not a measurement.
{"formula": "C10H13NOS", "space_group": "P-1", "property": "band gap", "method": {"name": "HSE06, without phonons or spin–orbit coupling, but for the values that name the coupling", "program": "dft", "known_error": ""}, "notes": ["HSE06's band edges were sought on its k-mesh, at points where the ground state's bands lie at or near their edges, and where its own levels pointed to a narrower gap. So a place that symmetry doesn't fix is usually taken from those bands, and is only rough.", "Coordinates of k are in the reciprocal axes of the conventional cell."], "structure": {"cell": {"a": 5.792, "b": 7.112, "c": 11.946, "alpha": 87.86, "beta": 82.83, "gamma": 82.53}, "sites": [["C", "2i", 0.0322, 0.108, 0.2492], ["C", "2i", 0.0922, 0.7899, 0.5589], ["C", "2i", 0.1149, 0.2918, 0.4365], ["C", "2i", 0.1283, 0.8844, 0.6545], ["C", "2i", 0.2189, 0.4718, 0.8655], ["C", "2i", 0.2371, 0.1942, 0.2451], ["C", "2i", 0.2186, 0.3465, 0.7668], ["C", "2i", 0.2783, 0.2861, 0.3407], ["C", "2i", 0.2715, 0.7736, 0.4566], ["C", "2i", 0.4319, 0.7283, 0.8975], ["H", "2i", 0.0019, 0.9613, 0.8253], ["H", "2i", 0.0543, 0.5647, 0.8836], ["H", "2i", 0.0729, 0.2627, 0.7834], ["H", "2i", 0.1502, 0.3626, 0.5103], ["H", "2i", 0.1973, 0.733, 0.3829], ["H", "2i", 0.1948, 0.433, 0.6906], ["H", "2i", 0.2569, 0.3913, 0.942], ["H", "2i", 0.2855, 0.9528, 0.6537], ["H", "2i", 0.343, 0.9074, 0.437], ["H", "2i", 0.3647, 0.0677, 0.0933], ["H", "2i", 0.4193, 0.6659, 0.4702], ["H", "2i", 0.3825, 0.2508, 0.7528], ["H", "2i", 0.4359, 0.3518, 0.3409], ["O", "2i", 0.4053, 0.588, 0.8331], ["N", "2i", 0.3913, 0.1737, 0.1442], ["S", "2i", 0.2665, 0.7836, 0.02]], "relaxed_in": "r²SCAN+rVV10", "starting_structure": "a measured one from the Crystallography Open Database"}, "values": {"band_gap_eV": 3.94, "gap_type": "indirect", "valence_top_at": "Γ", "conduction_bottom_at": "near k = (0.43, 0.35, −0.17)", "least_direct_gap_eV": 4.02, "least_direct_gap_at": "near k = (0.38, 0.25, −0.32)", "band_gap_with_spin_orbit_eV": 3.94}, "ground_state": {"method": "r²SCAN+rVV10", "program": "dft", "energy_above_hull_meV_per_atom": 145, "band_gap_eV": 3.23, "magnetic_order": "none"}, "notes_on_the_results": {"notes": ["Spin–orbit coupling doesn't change the gap in r²SCAN on this structure, and so is taken not to change HSE06's.", "The remaining notes are on the crystal's structure and ground state.", "Its volume ends 7% smaller than in the measured structure from which it began. The calculation leaves out thermal and zero-point expansion."]}, "run_times": {"this_property": ["HSE06 single point with band energies (52 atoms, 16 k-points, bands at 6 k-points): 23 s on 16 vCPUs (AMD EPYC).", "r²SCAN single point, 2 runs (52 atoms): 5 s (24 k-points) and 10 s (96 k-points) on 16 vCPUs (AMD EPYC).", "r²SCAN single point with band energies, 3 runs (52 atoms, 24 k-points): from 5 s (bands at 15 k-points) to 14 s (bands at 81 k-points) on 16 vCPUs (AMD EPYC), summing to 28 s.", "r²SCAN+SOC single point with band energies (52 atoms, 24 k-points, with a search for the band edges over many further k-points): 13 s on 16 vCPUs (AMD EPYC).", "Together these used 21 vCPU-minutes.", "Of these, the runs added for a study of the band edges with spin–orbit coupling (methods run: r²SCAN, r²SCAN+SOC) used 15 vCPU-minutes.", "A calculation may also rest on runs that weren't added for it."]}}